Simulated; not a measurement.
{"formula": "BaSnSb", "space_group": "P-6m2", "property": "plasma frequency and Fermi velocity", "method": {"name": "r²SCAN+rVV10", "program": "The DFT code and BoltzTraP2 26.3.1", "known_error": "In our tests on 28 metals, its plasma frequencies missed the measured ones by 13% in the median and were mostly too high, most of all in the magnets Fe and FeSn, at 1.7 and 2.6 times the measured."}, "notes": ["BoltzTraP2 interpolated the bands from 407 irreducible k-points. The sums over the Fermi surface are at 300 K, without spin–orbit coupling. The plasma frequency is Drude's, unscreened. All electrons are taken to have one mean free path λ, which isn't calculated. Correlations that make electrons heavier are left out."], "values": {"plasma_frequency_eV": 4.0, "rms_fermi_velocity_1e5_m_per_s": 7.08, "resistivity_times_mean_free_path_1e-16_ohm_m2": 23.0, "lowest_plasma_frequency_eV": 3.98, "highest_plasma_frequency_eV": 4.05, "resistivity_times_mean_free_path_along_best_axis_1e-16_ohm_m2": 22.3, "resistivity_times_mean_free_path_along_worst_axis_1e-16_ohm_m2": 23.3}, "structure": {"cell": {"a": 5.151, "c": 4.699}, "sites": [["Ba", "1a", 0, 0, 0], ["Sn", "1d", "1/3", "2/3", 0.5], ["Sb", "1f", "2/3", "1/3", 0.5]], "relaxed_in": "r²SCAN+rVV10", "starting_structure": "a calculated one from the Alexandria database"}, "ground_state": {"method": "r²SCAN+rVV10", "program": "dft", "energy_above_hull_meV_per_atom": 104, "magnetic_order": "none"}, "notes_on_the_results": {"notes": ["The plasma frequency is 3.98 eV in the ab plane and 4.05 along c, with a root mean square of 4.00. On their own k-mesh, these sums have 0.44 states per eV and atom at the Fermi level.", "The resistivity times λ is 23.3 × 10⁻¹⁶ Ω m² in the ab plane and 22.3 along c, with a harmonic mean of 23.0."]}, "run_times": {"this_property": ["r²SCAN+rVV10 single point with band energies, 5 runs (3 atoms, 576 k-points): from 10 s (bands at 168 k-points) to 27 s (bands at 320 k-points) on 4 vCPUs (Intel Xeon), summing to 1.9 min.", "BoltzTraP2, band interpolation and Boltzmann transport, 3 runs (3 atoms, 4 bands): from 7 s (168 irreducible k-points) to 8 s (72 irreducible k-points) on 4 vCPUs (AMD EPYC), summing to 22 s.", "Together these used 8.9 vCPU-minutes."]}}